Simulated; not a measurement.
{"formula": "SrCoGa", "space_group": "P4/nmm", "property": "electric field gradients and quadrupole couplings", "method": {"name": "r²SCAN+rVV10", "program": "dft", "known_error": "In our tests on 74 crystals, none a known magnet or with a U, 83 quadrupole couplings lay typically 10% from the measured ones, but small ones can be far off, and in four salts with nearly degenerate d orbitals Fe's Mössbauer splittings were mostly 1.6 to 3 times too large."}, "notes": ["The gradients are for atoms at rest. Vzz is the tensor's principal value of largest size. A coupling is the size of eQVzz/h, for the isotope's tabulated quadrupole moment Q (Stone, IAEA, INDC(NDS)-0833, 2021).", "The gradients are those of the magnetic state, whose order, uneven filling of the orbitals or slight distortion can give a site a gradient or an asymmetry that the structure's symmetry forbids. Where it makes a site's atoms differ, the largest is given. An NQR line leaves out the hyperfine field of that order, which would split it.", "The remaining notes are on the crystal's structure and ground state.", "r²SCAN puts the magnetic metals Cr, Fe and Co too low in energy beside many of their compounds, so one that has been made can seem unstable, most of all where that element is among its competing phases.", "r²SCAN+rVV10 can give a metal moments that are too large, or that the real one lacks, and can choose the wrong order."], "caution": "Some of these results are doubtful; see the notes after them.", "values": {"sites": {"Sr": {"Vzz_1e21_V_per_m2": -0.33, "asymmetry": 0.0, "isotope": "87Sr", "quadrupole_coupling_size_MHz": 2.4, "highest_NQR_line_MHz": 0.4}, "Co": {"Vzz_1e21_V_per_m2": 3.37, "asymmetry": 0.0, "isotope": "59Co", "quadrupole_coupling_size_MHz": 34.2, "highest_NQR_line_MHz": 7.33}, "Ga": {"Vzz_1e21_V_per_m2": 2.1, "asymmetry": 0.0, "Vzz_axis": "along c", "isotope": "69Ga", "quadrupole_coupling_size_MHz": 8.68, "highest_NQR_line_MHz": 4.34}}}, "structure": {"origin_choice": 2, "cell": {"a": 4.393, "c": 7.01}, "sites": [["Sr", "2c", 0.25, 0.25, 0.3174], ["Co", "2a", 0.75, 0.25, 0], ["Ga", "2c", 0.25, 0.25, 0.8429]], "relaxed_in": "r²SCAN+rVV10", "starting_structure": "a calculated one from the Alexandria database"}, "ground_state": {"method": "r²SCAN+rVV10", "program": "dft", "energy_above_hull_meV_per_atom": 150, "magnetic_order": "antiferromagnetic"}, "notes_on_the_results": {"notes": ["By Löwdin's projections, Ga's p orbital along the axis of Vzz holds 0.91 electrons, and the two across it 0.86 each on average. These counts move charge from anions to cations, so they compare only between sites with like neighbours, and to about 0.03 electron. In our tests an imbalance of under 0.2 electron followed the gradient poorly.", "At Sr and Co, a coarser mesh of k-points may change the gradient by up to a quarter, or by 0.04 × 10²¹ V/m² where it is small.", "The remaining notes are on the crystal's structure and ground state.", "The crystal's strongest bonds, judged by their lengths, formed layers before its relaxation, and now form a three-dimensional network."]}, "run_times": {"this_property": ["r²SCAN+rVV10 single point with electric field gradients, 2 runs (6 atoms, spin-polarised): 51 s (1,400 k-points) and 79 s (2,704 k-points) on 16 vCPUs (AMD EPYC).", "r²SCAN+rVV10 single point (6 atoms, 640 k-points, spin-polarised): 1.8 min on 4 vCPUs (AMD EPYC).", "Together these used 42 vCPU-minutes."]}}